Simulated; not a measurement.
{"formula": "VGe", "space_group": "P2_13", "property": "electric field gradients and quadrupole couplings", "method": {"name": "r²SCAN", "program": "dft", "known_error": "In our tests on 74 crystals, 83 quadrupole couplings of various elements lay typically 10% from the measured ones, and within 25% four times in five, though small ones can be far off."}, "notes": ["The gradients are for atoms at rest. Vzz is the tensor's principal value of largest size. A coupling is the size of eQVzz/h, for the isotope's tabulated quadrupole moment Q (Stone, IAEA, INDC(NDS)-0833, 2021)."], "caution": "Some of these results are doubtful; see the notes after them.", "values": {"sites": {"V": {"Vzz_1e21_V_per_m2": 0.36, "asymmetry": 0.0, "Vzz_axis": "along ⟨111⟩ (towards a neighbouring Ge)", "isotope": "51V", "quadrupole_coupling_size_MHz": 0.449, "highest_NQR_line_MHz": 0.096}, "Ge": {"Vzz_1e21_V_per_m2": -8.48, "asymmetry": 0.0, "isotope": "73Ge", "quadrupole_coupling_size_MHz": 40.2, "highest_NQR_line_MHz": 6.7}}}, "structure": {"cell": {"a": 4.842}, "sites": [["V", "4a", 0.1122, 0.1122, 0.1122], ["Ge", "4a", 0.4039, 0.4039, 0.4039]], "relaxed_in": "r²SCAN", "starting_structure": "a calculated one from the Alexandria database"}, "ground_state": {"method": "r²SCAN", "program": "dft", "energy_above_hull_meV_per_atom": 75, "magnetic_order": "none"}, "notes_on_the_results": {"notes": ["Among the atoms of V, Vzz lies along 4 different directions.", "By Löwdin's projections, V's d orbitals hold 4.02 electrons, and dxy + dx²−y² − (dxz + dyz)/2 − dz² is +0.03, with z along the axis of Vzz. These counts move charge from anions to cations, so they compare only between sites with like neighbours, and to about 0.03 electron. A positive imbalance makes Vzz more positive, but uneven p orbitals, which aren't counted, often outweigh it.", "At Ge, a coarser mesh of k-points may change the gradient by up to a quarter, or by 0.04 × 10²¹ V/m² where it is small."]}, "run_times": {"this_property": ["r²SCAN single point with electric field gradients (8 atoms, 3,456 k-points): 10 s on 16 vCPUs (AMD EPYC).", "r²SCAN single point with electric field gradients (8 atoms, 13×13×13 k-mesh): 27 s on 4 vCPUs (AMD EPYC).", "r²SCAN single point (8 atoms, 864 k-points): 19 s on 4 vCPUs (AMD EPYC).", "Together these used 5.7 vCPU-minutes."]}}